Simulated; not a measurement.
{"formula": "NaInSnS4", "space_group": "I-4", "property": "point defect", "of": {"defect": "Na vacancy"}, "method": {"name": "r²SCAN+rVV10 supercell at one k-point, searched from several starting structures in PBEsol, corrected for its size, and set against HSE06's band edges", "program": "VASP 6.6.1, with our DFT code for the band edges and the permittivity, and pydefect 0.10.1 for the correction"}, "notes": ["Charges from +1 to −1 were calculated, in a supercell of 56 atoms whose images lie 12.8 Å apart. There, at one mean-value k-point, away from Γ, VASP relaxed seven defect structures with PBEsol, and then, with r²SCAN+rVV10, the best at each charge that the defect held. A relaxation stops, often at its first step in the second functional, once it is predicted to gain under 4 meV more in the first or 8 meV in the second, and that gain is counted. One that runs out of steps may have up to 50 meV left. The size correction (after Kumagai and Oba) uses a static permittivity of 7.5 to 9.8 by axis.", "The remaining notes are on the crystal's structure and ground state.", "The gap in r²SCAN+rVV10 is typically 20 to 30% too narrow, by our tests."], "caution": "Some of these results are doubtful; see the notes after them.", "structure": {"cell": {"a": 6.399, "c": 8.996}, "sites": [["Na", "2a", 0, 0, 0], ["In", "2c", 0, 0.5, 0.25], ["Sn", "2b", 0, 0, 0.5], ["S", "8g", 0.2242, 0.2227, 0.3563]], "relaxed_in": "r²SCAN+rVV10", "starting_structure": "a calculated one from the Alexandria database"}, "values": {"stable_charges": null, "transition_levels": null, "formation_energy_with_fermi_level_at_valence_band_top_eV": null, "formation_energy_with_fermi_level_in_mid_gap_eV": null}, "ground_state": {"method": "r²SCAN+rVV10", "program": "our DFT code", "energy_above_hull_meV_per_atom": 81, "magnetic_order": "none"}, "notes_on_the_results": {"notes": ["The band edges are HSE06's, by our DFT code, 3.2 eV apart. Aligned by the mean electrostatic potential, HSE06's valence-band top lies 0.39 eV below r²SCAN+rVV10's, and its conduction-band bottom 0.19 eV above r²SCAN+rVV10's, whose gap is 2.60 eV with the supercell's settings. These values leave out spin–orbit coupling, which hardly changes the ground state's gap. Unless it is said below, a deep level stays put while those edges move, so its depth changes by that edge's shift.", "The defect's levels aren't settled, since at a charge of +1 the whole cell rearranged. Started from the same rearrangement, the perfect supercell gains nothing that matters in PBEsol, so the rearrangement is the defect's own, and reaches too far for this cell.", "The study goes on without counting those runs of the defect, so none of the numbers below is settled. That leaves no calculated state at a charge of +1, though one there may be stable. It may lie far lower, so any formation energy below may be far too high, and any charge beyond those that were calculated is a guess. As the Fermi level rises through the gap, the defect's charge goes from 0 to −1. (0/−1) lies 0.78 eV above the valence-band top and 2.40 eV below the conduction-band bottom: its hole traps itself on a single S (one with 1 In and 1 Sn neighbours). That comes from the closed shell's own orbital, counted from the band edge, which avoids the self-interaction that spreads such a carrier. This level moves with that edge, so HSE06's shift is no part of its depth.", "At a charge of −1, its 4 nearest S (at first 2.82 Å away) move by under 0.05 Å on average. At a charge of 0 the defect has the trapped hole. 68% of its orbital is on one S, with 11% on another S nearby. The first S's bond to Sn, of 2.38 Å, lengthens by 0.11 Å, and its bond to In, of 2.45 Å, lengthens by 0.12 Å. The S moves 0.66 Å relative to those neighbours.", "Formation energy, not settled: 0.51 eV with the Fermi level in mid-gap (1.32 eV at the valence-band top and −1.08 eV at the conduction-band bottom), under the conditions of growth that favour the defect most, with a chemical potential, counted from the element at 0 K, of −2.57 eV for Na, in equilibrium with elemental S, solid SnS₂ from the Materials Project, solid Na₃In₃SnS₈ from Alexandria and solid NaIn₃S₅ from the Materials Project. Under the conditions that favour it least, it costs 0.45 eV more. Where the energy is below zero, the defect would form until it had moved the Fermi level. These energies put the crystal 79 meV per atom above its competing phases of other formulas, so it is taken as level with them, which narrows the chemical potentials' range or fixes them.", "At a charge of 0 the defect can capture an electron from the conduction-band bottom, which frees 2.40 eV. Its luminescence isn't settled, since its levels aren't, so these numbers are only for information. The atoms then move, by 9.8 amu^½ Å in mass-weighted distance, and give 0.59 eV to phonons, so the emission peaks at 1.81 eV. Of that relaxation, 0.15 eV is the correction for the cell's size, mostly for the ions' polarisation beyond it. The motion and its forces are only those within the cell. By the forces that set off that motion, the phonons' mean energy is 25 meV, and so the Huang–Rhys factor is 24. That makes the band 0.29 eV wide at half its height in the cold, and 0.43 eV at 300 K. The two states' parabolas cross 1.4 eV up, which is the classical barrier to capture without light. Any error in HSE06's gap passes into these energies.", "At a charge of +1 at least one starting structure didn't settle, or rearranged the whole cell, and is left out.", "These further numbers aren't settled. A state at a charge of +1 isn't counted, since the whole cell rearranged. If it is counted, then by r²SCAN+rVV10's own states, at +1, 0 and −1, without the trapped one, (+1/−1) lies 0.68 eV above the valence-band top.", "The remaining notes are on the crystal's structure and ground state.", "The crystal lies 81 meV per atom above another structure of this formula, one from our own calculations in space group P2/m."], "on_the_method": {"known_error": "This sort of defect wasn't checked systematically, but donors' levels deeper than 0.1 eV were 0.4 eV from measured ones on average, and anion vacancies' 0.6 eV; formation energies were 0.5 eV off for Schottky and Frenkel pairs, nearly all in halides, and a like calculation of neutral oxygen vacancies was 0.8 eV off."}}, "run_times": {"this_property": ["Our DFT code, r²SCAN single point, 2 runs (7 atoms): 8 s (4×4×4 k-mesh) and 12 s (192 k-points) on 4 vCPUs (Intel Xeon).", "Our DFT code, r²SCAN single point with band energies, 3 runs (7 atoms): from 6 s (4×4×4 k-mesh, bands at 3 k-points) to 17 s (4×4×4 k-mesh, bands at 75 k-points) on 4 vCPUs (Intel Xeon), summing to 31 s.", "Our DFT code, HSE06 single point with band energies (7 atoms, 4×4×4 k-mesh, bands at 2 k-points): 33 s on 16 vCPUs (Intel Xeon).", "Our DFT code, r²SCAN DFPT Γ-point phonons, permittivity and Born charges with their ground state (7 atoms, 75 k-points, further k-points of its own for the field's response): 21 s on 16 vCPUs (Intel Xeon).", "pydefect, finite-size charge corrections, 10 runs: 1 to 3 s each on 4 vCPUs, summing to 22 s.", "Its runs, timed or not, include those on the perfect crystal, and any on an element, but not those behind its hull of competing phases."]}}